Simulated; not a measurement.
{"formula": "Mn(CO3)2", "space_group": "P2_1/c", "property": "band gap and magnetic moments under pressure", "method": {"name": "r²SCAN+U (U = 1.7 eV on Mn), from cells of slightly less and more volume with the shape and atoms relaxed, at 0 K", "program": "dft", "known_error": "In our tests of r²SCAN on nine mostly stiff crystals without moments, the gap's dE/d ln V was on average 1.0 eV from the measured one and its dE/dP 7 meV per GPa, though a soft crystal's error per GPa can be many times that, and those tests say nothing of a magnet's slopes."}, "notes": ["The remaining notes are on the crystal's structure and ground state.", "In our tests on oxides, the gap in r²SCAN with a U missed measured ones by 0.5 eV on average, and was about as often too wide as too narrow.", "r²SCAN+U can choose the wrong magnetic order, or give one to a crystal that really has none."], "structure": {"cell": {"a": 4.507, "b": 5.295, "c": 8.779, "beta": 120.33}, "sites": [["Mn", "2a", 0, 0, 0], ["C", "4e", 0.3509, 0.2444, 0.3473], ["O", "4e", 0.0764, 0.2696, 0.3541], ["O", "4e", 0.354, 0.7096, 0.5161], ["O", "4e", 0.3409, 0.1628, 0.208]], "relaxed_in": "r²SCAN+U (U = 1.7 eV on Mn)", "starting_structure": "a calculated one from the Open Quantum Materials Database"}, "values": {"gap_slope_with_pressure_meV_per_GPa": 36.9, "gap_slope_with_log_volume_eV": -1.47, "least_direct_gap_slope_with_log_volume_eV": -1.56, "log_moment_slope_with_log_volume": 0.26, "hydrostatic_bulk_modulus_GPa": 39.9}, "ground_state": {"method": "r²SCAN+U", "program": "dft", "energy_above_hull_meV_per_atom": 50, "band_gap_eV": 1.84, "magnetic_order": "ferromagnetic"}, "notes_on_the_results": {"notes": ["With 2% less and more volume (steps of 0.02 in ln V), and the shape and atoms relaxed, in the same magnetic order, the pressure changes by +0.86 and −0.73 GPa, which is a bulk modulus of 39.9 GPa. Each 1% of volume changes a by 0.08%, b by 1.04% and c by −0.10%, and the angles too.", "The r²SCAN+U gap changes by +30 meV when squeezed and by −29 meV when stretched, so dE/d ln V is −1.47 eV and dE/dP is 36.9 meV per GPa.", "The least direct gap changes by +30 meV when squeezed and by −32 meV when stretched, so its dE/d ln V is −1.56 eV and its dE/dP is 39.0 meV per GPa.", "The integral of the spin density's size, which is 0.39 μB per atom, changes by −0.53% when squeezed and by +0.49% when stretched, so d ln m/d ln V is 0.26. The net moment doesn't change."]}, "run_times": {"this_property": ["r²SCAN+U relaxation in a fixed cell, 9 runs (18 atoms, 224 k-points, spin-polarised): from 17 s (1 step) to 39 s (3 steps) on 16 vCPUs, summing to 4.7 min.", "r²SCAN+U single point with band energies, 3 runs (18 atoms, 224 k-points, spin-polarised): from 16 s to 18 s (both of those: bands at 55 k-points) on 16 vCPUs (AMD EPYC), summing to 50 s.", "Together these used 89 vCPU-minutes."]}}